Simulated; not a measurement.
{"formula": "HfZrO4", "space_group": "I4_1md", "property": "infrared spectrum", "method": {"name": "r²SCAN, from the harmonic vibrations at Γ and the Born charges", "program": "dft", "known_error": "In our tests of r²SCAN on 200 measured infrared and Raman lines of 41 crystals, half of the frequencies were within 1.6% and nine in ten within 7%, soft ones worst, but no intensity was compared with a measurement."}, "notes": ["By symmetry, the optical modes are 6B1 + 2B2, seen in Raman spectra alone; 5A1 + 9E, seen in both Raman and infrared spectra; and 2A2, seen in neither.", "Only a few kinds of bond are examined in naming a mode's motion, so it may also stretch others.", "The lines are at their harmonic, transverse frequencies. Stability away from Γ wasn't calculated. Intensities are areas, averaged over directions and for a mole of the formula as it's written. A relative one has the largest as 100, and is null where symmetry forbids the line. Brackets give the direction of the field that is absorbed. Only the main shares of the kinetic energy are given.", "The values leave out spin–orbit coupling.", "The remaining notes are on the crystal's structure and ground state.", "The gap in r²SCAN is typically 20 to 30% too narrow, by our tests."], "caution": "Some of these results are doubtful; see the notes after them.", "values": {"infrared_active_lines": 14, "strongest_line_cm-1": 264, "its_intensity_km_per_mol": 2415, "total_intensity_km_per_mol": 8411, "highest_polar_longitudinal_frequency_cm-1": 738, "lines": [{"frequency_cm-1": 73, "symmetry": "E (⊥ c)", "relative_intensity": 0, "raman_active": true, "kinetic_energy": "Hf 44%, Zr 38%, O 18%"}, {"frequency_cm-1": 106, "symmetry": "B1", "relative_intensity": null, "raman_active": true, "kinetic_energy": "Hf 67%, Zr 30%"}, {"frequency_cm-1": 123, "symmetry": "B2", "relative_intensity": null, "raman_active": true, "kinetic_energy": "O 100%"}, {"frequency_cm-1": 177, "symmetry": "E (⊥ c)", "relative_intensity": 5, "raman_active": true, "kinetic_energy": "Hf 67%, Zr 25%"}, {"frequency_cm-1": 210, "symmetry": "E (⊥ c)", "relative_intensity": 98, "raman_active": true, "kinetic_energy": "O 78%, Zr 16%"}, {"frequency_cm-1": 216, "symmetry": "E (⊥ c)", "relative_intensity": 0, "raman_active": true, "kinetic_energy": "O 79%"}, {"frequency_cm-1": 239, "symmetry": "A2", "relative_intensity": null, "raman_active": false, "kinetic_energy": "O 100%"}, {"frequency_cm-1": 239, "symmetry": "B2", "relative_intensity": null, "raman_active": true, "kinetic_energy": "O 100%"}, {"frequency_cm-1": 264, "symmetry": "A1 (∥ c)", "relative_intensity": 100, "raman_active": true, "kinetic_energy": "O 73%, Hf 27%", "motion": "stretches Hf–O"}, {"frequency_cm-1": 268, "symmetry": "E (⊥ c)", "relative_intensity": 12, "raman_active": true, "kinetic_energy": "Zr 79%, Hf 15%"}, {"frequency_cm-1": 306, "symmetry": "B1", "relative_intensity": null, "raman_active": true, "kinetic_energy": "Zr 66%, Hf 32%"}, {"frequency_cm-1": 311, "symmetry": "A1 (∥ c)", "relative_intensity": 26, "raman_active": true, "kinetic_energy": "Zr 72%, Hf 19%"}, {"frequency_cm-1": 391, "symmetry": "A2", "relative_intensity": null, "raman_active": false, "kinetic_energy": "O 100%"}, {"frequency_cm-1": 412, "symmetry": "B1", "relative_intensity": null, "raman_active": true, "kinetic_energy": "O 96%", "motion": "stretches Zr–O and Hf–O"}, {"frequency_cm-1": 445, "symmetry": "E (⊥ c)", "relative_intensity": 74, "raman_active": true, "kinetic_energy": "O 96%", "motion": "stretches Zr–O"}, {"frequency_cm-1": 455, "symmetry": "E (⊥ c)", "relative_intensity": 29, "raman_active": true, "kinetic_energy": "O 99%", "motion": "stretches Hf–O"}, {"frequency_cm-1": 464, "symmetry": "E (⊥ c)", "relative_intensity": 4, "raman_active": true, "kinetic_energy": "O 99%", "motion": "stretches Zr–O"}, {"frequency_cm-1": 491, "symmetry": "A1 (∥ c)", "relative_intensity": 0, "raman_active": true, "kinetic_energy": "O 100%", "motion": "stretches Zr–O and Hf–O"}, {"frequency_cm-1": 492, "symmetry": "B1", "relative_intensity": null, "raman_active": true, "kinetic_energy": "O 100%", "motion": "stretches Hf–O and Zr–O"}, {"frequency_cm-1": 493, "symmetry": "E (⊥ c)", "relative_intensity": 0, "raman_active": true, "kinetic_energy": "O 99%", "motion": "stretches Hf–O"}, {"frequency_cm-1": 614, "symmetry": "A1 (∥ c)", "relative_intensity": 0, "raman_active": true, "kinetic_energy": "O 100%", "motion": "stretches Hf–O and Zr–O"}, {"frequency_cm-1": 692, "symmetry": "A1 (∥ c)", "relative_intensity": 0, "raman_active": true, "kinetic_energy": "O 100%", "motion": "stretches Hf–O and Zr–O"}, {"frequency_cm-1": 693, "symmetry": "B1", "relative_intensity": null, "raman_active": true, "kinetic_energy": "O 100%", "motion": "stretches Zr–O and Hf–O"}, {"frequency_cm-1": 790, "symmetry": "B1", "relative_intensity": null, "raman_active": true, "kinetic_energy": "O 100%", "motion": "stretches Hf–O and Zr–O"}]}, "structure": {"cell": {"a": 6.863, "c": 6.478}, "sites": [["Hf", "4a", 0, 0, 0], ["Zr", "4a", 0, 0, 0.5], ["O", "8b", 0, 0.1942, 0.7518], ["O", "8b", 0, 0.195, 0.2479]], "relaxed_in": "r²SCAN", "starting_structure": "a calculated one from the Alexandria database"}, "ground_state": {"method": "r²SCAN", "program": "dft", "energy_above_hull_meV_per_atom": 52, "magnetic_order": "none"}, "notes_on_the_results": {"notes": ["The second strongest line, at 210 cm⁻¹, is 98% as strong as the strongest, so a small error could make them change places.", "The Born charges, as means over directions and each element's atoms, are 5.60 for Hf, 5.75 for Zr and −2.84 for O. A line's dipole needn't follow from the mean Born charges, since their principal values run from −4.12 to −1.34 for O.", "The remaining notes are on the crystal's structure and ground state.", "Another structure of this formula, one from the Materials Project in space group I4_1md too but with its atoms arranged differently, lies 14 meV per atom below the crystal."]}, "run_times": {"this_property": ["r²SCAN DFPT Γ-point phonons, permittivity and Born charges with their ground state (12 atoms, 4×4×4 k-mesh, further k-points of its own for the field's response): 26 s on 16 vCPUs (AMD EPYC)."]}}